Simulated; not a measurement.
{"formula": "C10H11BrClNO3", "space_group": "P2_1", "property": "band gap", "method": {"name": "HSE06, without phonons or spin–orbit coupling, but for the values that name the coupling", "program": "dft", "known_error": "In our tests on crystals of molecules or rare-gas atoms, HSE06's gap was 2 to 4.6 eV narrower than our G₀W₀'s and 3.8 narrower than one measured band gap, though 0.3 above one edge of absorption."}, "notes": ["HSE06's band edges were sought on its k-mesh, at points where the ground state's bands lie at or near their edges, and where its own levels pointed to a narrower gap. So a place that symmetry doesn't fix is usually taken from those bands, and is only rough.", "Coordinates of k are in the reciprocal axes of the conventional cell."], "values": {"band_gap_eV": 4.76, "gap_type": "indirect", "valence_top_at": "near k = (0.33, 0, 0.17)", "conduction_bottom_at": "near k = (0, 0.36, 0)", "least_direct_gap_eV": 4.81, "least_direct_gap_at": "near k = (0.42, 0.33, 0)", "band_gap_with_spin_orbit_eV": 4.74}, "structure": {"cell": {"a": 8.63, "b": 6.892, "c": 9.043, "beta": 92.43}, "sites": [["C", "2a", 0.0455, 0, 0.2428], ["C", "2a", 0.1087, 0.2062, 0.2436], ["C", "2a", 0.1457, 0.8576, 0.3346], ["C", "2a", 0.1615, 0.7797, 0.0816], ["C", "2a", 0.2356, 0.9829, 0.8617], ["C", "2a", 0.2462, 0.8107, 0.942], ["C", "2a", 0.2637, 0.7966, 0.2236], ["C", "2a", 0.3222, 0.0097, 0.7376], ["C", "2a", 0.3437, 0.6697, 0.8857], ["C", "2a", 0.4192, 0.8593, 0.6992], ["H", "2a", 0.0053, 0.7223, 0.4653], ["H", "2a", 0.0742, 0.5014, 0.7207], ["H", "2a", 0.0597, 0.2832, 0.1467], ["H", "2a", 0.0806, 0.4406, 0.3672], ["H", "2a", 0.1051, 0.6371, 0.0761], ["H", "2a", 0.1591, 0.0969, 0.8973], ["H", "2a", 0.1989, 0.9263, 0.4335], ["H", "2a", 0.2355, 0.2039, 0.2359], ["H", "2a", 0.3211, 0.6613, 0.2551], ["H", "2a", 0.3158, 0.1428, 0.6743], ["H", "2a", 0.3516, 0.9091, 0.2131], ["O", "2a", 0.0444, 0.9259, 0.0943], ["O", "2a", 0.0581, 0.6913, 0.3737], ["O", "2a", 0.067, 0.2996, 0.3761], ["N", "2a", 0.4294, 0.6918, 0.7694], ["Br", "2a", 0.449, 0.3942, 0.4621], ["Cl", "2a", 0.3596, 0.4449, 0.9729]], "relaxed_in": "r²SCAN+rVV10", "starting_structure": "a measured one from the Crystallography Open Database"}, "ground_state": {"method": "r²SCAN+rVV10", "program": "dft", "energy_above_hull_meV_per_atom": 297, "band_gap_eV": 3.85, "magnetic_order": "none"}, "notes_on_the_results": {"notes": ["The gap with spin–orbit coupling is HSE06's, less the 0.02 eV that the coupling takes from the gap in r²SCAN on this structure.", "The remaining notes are on the crystal's structure and ground state.", "Its volume ends 6% smaller than in the measured structure from which it began. The calculation leaves out thermal and zero-point expansion."]}, "run_times": {"this_property": ["HSE06 single point with band energies (54 atoms, 12 k-points, bands at 9 k-points): 37 s on 16 vCPUs (AMD EPYC).", "r²SCAN single point (54 atoms, 16 k-points): 21 s on 4 vCPUs (Intel Xeon).", "r²SCAN single point (54 atoms, 72 k-points): 21 s on 16 vCPUs (AMD EPYC).", "r²SCAN single point with band energies, 2 runs (54 atoms, 16 k-points): 16 s (bands at 27 k-points) and 27 s (bands at 56 k-points) on 16 vCPUs (AMD EPYC).", "r²SCAN+SOC single point with band energies (54 atoms, 16 k-points, with a search for the band edges over many further k-points): 2.8 min on 16 vCPUs (Intel Xeon).", "Together these used 73 vCPU-minutes.", "Of these, the runs added for a study of the band edges with spin–orbit coupling (methods run: r²SCAN, r²SCAN+SOC) used 64 vCPU-minutes.", "A calculation may also rest on runs that weren't added for it."]}}